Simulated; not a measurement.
{"formula": "AlP", "space_group": "F-43m", "property": "an insulator's quasiparticle gap, as photoemission measures it", "method": {"name": "G₀W₀, starting from the crystal as relaxed in r²SCAN", "program": "dft", "settings": {"start": "PBE"}, "as_run": ["G₀W₀ from PBE, by the DFT code, on the structure that r²SCAN relaxed in the DFT code, with the screening's full dependence on frequency and without spin–orbit coupling or phonons."], "by_quantity": ["band gap, least direct gap: G₀W₀ from PBE"], "in_general": "One step of many-body perturbation theory corrects a starting functional's band edges for screened exchange and correlation. Excitons, phonons and spin–orbit coupling, which usually lower absorption edges, are left out. Started from r²SCAN it averaged 0.1 eV above 24 simple solids' measured gaps, and started from HSE06 0.3, scattering by 0.2. From r²SCAN, shallow filled d levels left gaps too narrow, by 1.4 eV in CuCl and 0.5 in ZnO, probably partly because our basis is incomplete. The DFT code calculates the quasiparticle levels. Our own scripts extrapolate them in plane waves and k-points, interpolate the corrections onto the crystal's denser bands, and for heavy atoms may estimate spin–orbit coupling from its effect in r²SCAN.", "caveats": ["One step of GW depends on its start. From PBE it usually leaves gaps too narrow, most with shallow filled d levels, or where it more than doubles PBE's gap."]}, "notes": ["G₀W₀ from PBE, by the DFT code, on the structure that r²SCAN relaxed in the DFT code, with the screening's full dependence on frequency and without spin–orbit coupling or phonons."], "structure": {"cell": {"a": 5.479}, "sites": [["Al", "4a", 0, 0, 0], ["P", "4c", 0.25, 0.25, 0.25]], "relaxed_in": "r²SCAN", "starting_structure": "a measured one from the Crystallography Open Database"}, "values": {"band_gap_by_G₀W₀_from_PBE_in_eV": 2.46, "least_direct_gap_by_G₀W₀_from_PBE_in_eV": 4.16, "excess_of_the_least_direct_gap_over_the_band_gap_by_G₀W₀_from_PBE_in_eV": 1.7}, "notes_on_the_results": {"notes": ["Band gap by G₀W₀: 2.46 eV, indirect, from Γ to X. The least direct gap is 4.16 eV, at Γ.", "In PBE, G₀W₀'s two edge states lie 1.60 eV apart. With bare exact exchange in place of PBE's exchange and correlation they would lie 7.2 eV apart, so screening takes back 4.8 eV. The quasiparticles' weights Z are 0.76 at the top and 0.79 at the bottom.", "Convergence: 512 k-points, with the screening and the empty bands cut off at 100 eV, give an unconverged 2.27 eV. Extrapolating the mesh, from 128 and 512 points, changes that by 0.00 eV. Extrapolating the basis, by runs with harder PAW files and cutoffs of up to 600 eV on a coarser mesh, changes it by +0.19 eV. The numerical error is about ±0.05 eV, mostly from the basis."], "on_the_method": {"caveats": ["The numerical error is about ±0.05 eV, mostly from the basis."], "uncertainty_of_the_calculation": {"band gap": "0.05 eV"}}}, "run_times": {"this_calculation": ["G₀W₀@PBE quasiparticle energies with their ground state, 7 runs (2 atoms): from 1 s (2×2×2 k-mesh, 97 bands, 100 eV screening cutoff) to 86 s (2×2×2 k-mesh, 1,380 bands, 600 eV screening cutoff) on 4 vCPUs, summing to 3.8 min.", "r²SCAN single point with band energies, 2 runs (2 atoms, 6×6×6 k-mesh): 1 s (bands at 9 k-points) and 1 s (bands at 16 k-points) on 4 vCPUs (AMD EPYC).", "Together these used 15 vCPU-minutes."]}}